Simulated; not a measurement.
{"formula": "Y4Sc3S8", "space_group": "C2/m", "property": "orbital make-up of the electronic states", "method": {"name": "r²SCAN, with Löwdin's projections of the states", "program": "our DFT code", "known_error": "In our tests on 61 crystals, our DFT code and VASP agreed within 0.05 eV on a centre and 1 point on a share nine times in ten, but another choice of orbitals often changes a share by 10 to 60% of itself, and typically moves a centre by 0.1 eV, or by 0.3 for an early metal's d and 0.7 for a metal's p."}, "notes": ["Our DFT code projects the states on free atoms' orbitals, made orthogonal by Löwdin's method, and our own script averages over energy, so counts and shares are approximate.", "A shell's centre is the mean energy of the middle 80% of its filled states, over all its element's atoms, and its marks are the means around their 10% and 90% points. Its count includes its share of the bonds, so a formally empty shell has one too.", "Energies are from the Fermi level, and states are counted down to −17 eV. A shell may have gaps between its marks, so its centre is a mean and needn't be a level. Weight in a distant band can pull a mark far out, and the centre too.", "Densities of states are of both spins, and are converged to about 5%, except beside narrow peaks and in dips. Those at the Fermi level are averaged over about 0.1 eV, so beside a steep edge they take in its tail.", "The rest of the states lies in shells that aren't named, such as most elements' outer s, or in no orbital, as between the atoms. Most metals' empty p shells aren't projected on, so their neighbours' counts and shares take in part of that weight.", "The d shells of Y and Sc are wide enough to take in part of the neighbours' states, so their weight in the filled states and at the Fermi level can be too high."], "structure": {"cell": {"a": 10.773, "b": 10.768, "c": 7.582, "beta": 134.7}, "sites": [["Y", "2a", 0, 0, 0], ["Y", "2d", 0, 0.5, 0.5], ["Y", "4e", 0.25, 0.25, 0], ["Sc", "2c", 0, 0, 0.5], ["Sc", "4f", 0.25, 0.25, 0.5], ["S", "4g", 0, 0.2533, 0], ["S", "4h", 0, 0.2449, 0.5], ["S", "4i", 0.248, 0, 0.5066], ["S", "4i", 0.2478, 0, 0.9894]], "relaxed_in": "r²SCAN", "starting_structure": "a calculated one from the Alexandria database"}, "values": {"filled_shells": {"Y 4d": {"electrons_per_atom": 2.1, "centre_eV": null, "lower_mark_eV": null, "upper_mark_eV": -0.5}, "Sc 3d": {"electrons_per_atom": 1.8, "centre_eV": -3.41, "lower_mark_eV": null, "upper_mark_eV": -0.2}, "S 3p": {"electrons_per_atom": 4.7, "centre_eV": -5.04, "lower_mark_eV": -6.4, "upper_mark_eV": -3.8}}, "states_at_the_fermi_level_per_eV_per_atom": 0.36, "mean_states_per_eV_per_atom_in_ranges_from_the_fermi_level": {"−1.5 to 0 eV": 0.22, "−0.3 to 0 eV": 0.35, "0 to 0.3 eV": 0.45, "0 to 1.5 eV": 0.78}, "shares_at_the_fermi_level_percent": {"Sc 3d": 47, "Y 4d": 38, "S 3p": 9, "the rest": 6}, "states_at_the_fermi_level_per_eV_per_atom_of_its_element": {"Y 4d": 0.52, "Sc 3d": 0.84, "S 3p": 0.059}}, "ground_state": {"method": "r²SCAN", "program": "our DFT code", "energy_above_hull_meV_per_atom": 39, "magnetic_order": "none"}, "notes_on_the_results": {"notes": ["Part of Y 4d lies far down, among the s bands, which pull its lower mark down to −12.8 eV, and can pull its centre too, which comes out at −4.91 eV, so neither is given as a value.", "Part of Sc 3d lies far down, among the s bands, which pull its lower mark down to −9.1 eV, so that isn't given as a value.", "Within 1.5 eV of the Fermi level the density of states, per eV and atom and averaged over about 0.1 eV, is highest (1.10) at +1.30 eV. Within 1.5 eV of the Fermi level it is lowest (0.072) at the lower end of that range."]}, "run_times": {"this_property": ["Our DFT code, r²SCAN single point with density of states (15 atoms, 252 k-points, 1,452-point k-mesh for the density of states): 60 s on 16 vCPUs (AMD EPYC)."]}}